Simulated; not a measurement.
{"formula": "LiBaNpSe3", "space_group": "Cmcm", "property": "Bader charges", "method": {"name": "r²SCAN+rVV10, with Bader's analysis of the density", "program": "our DFT code", "known_error": "In our tests on over 100 crystals, our DFT code's and VASP's mean charges of an element differed by 0.01 e in the median, and by about 0.3 e at most, in perchlorates, where our DFT code's match a calculation with all the electrons."}, "notes": ["Sites are numbered by element in the order of the structure's list, and are given only where an element's atoms differ by 0.05 e or more.", "A Bader charge is not an oxidation state: in a salt it's usually smaller, and in an alloy it also counts how the atoms share the space.", "Our own script averages the atoms' charges, and gives any maximum of the density on a bond between two like atoms of a non-metal or metalloid to those atoms.", "The values leave out spin–orbit coupling.", "The remaining notes are on the crystal's structure and ground state.", "A partly filled 5f shell has several states in r²SCAN, and a calculation can end in one that is up to 0.1 eV per atom above the lowest, with another gap and another ranking of the magnetic orders.", "The ground state's moments on neptunium are the spins alone, without the orbital moments that spin–orbit coupling brings. The real moments on neptunium, and their order, may be quite different, or they may vanish.", "r²SCAN puts the filled 5f levels of neptunium too high and the empty ones too low, so the real gap may be much wider than r²SCAN's.", "With spin–orbit coupling a gap in r²SCAN+rVV10 is usually too narrow, so it needn't be nearer the real one than the gap without.", "r²SCAN+rVV10 can choose the wrong magnetic order, or give one to a crystal that really has none."], "caution": "The crystal's structure or ground state is in some doubt; see the notes after the results.", "structure": {"cell": {"a": 4.315, "b": 13.913, "c": 10.956}, "sites": [["Li", "4c", 0, 0.4716, 0.25], ["Ba", "4c", 0, 0.747, 0.25], ["Np", "4a", 0, 0, 0], ["Se", "4c", 0, 0.0709, 0.25], ["Se", "8f", 0, 0.3642, 0.0648]], "relaxed_in": "r²SCAN+rVV10", "starting_structure": "a calculated one from the Open Quantum Materials Database"}, "values": {"mean_charges_e": {"Li": 0.87, "Ba": 1.47, "Np": 1.77, "Se": -1.37}, "charges_of_unlike_sites_e": {"Se1": -1.41, "Se2": -1.35}, "mean_basin_volumes_Å3": {"Li": 3.5, "Ba": 27.7, "Np": 22.0, "Se": 37.1}}, "ground_state": {"method": "r²SCAN+rVV10", "program": "our DFT code", "energy_above_hull_meV_per_atom": 0, "magnetic_order": "ferromagnetic", "kind_of_order_is_decided_in_this_method": false}, "notes_on_the_results": {"notes": ["The remaining notes are on the crystal's structure and ground state.", "The magnetic order is undecided, since the lowest states are too close to rank with confidence.", "The gap depends on the order: in r²SCAN+rVV10 and on the same k-points, another state, with opposed spins and no net moment, has a gap that is 0.18 eV wider."]}, "run_times": {"this_property": ["Our DFT code, r²SCAN+rVV10 single point with Bader charges (12 atoms, 144 k-points, spin-polarised): 57 s on 16 vCPUs (Intel Xeon)."]}}